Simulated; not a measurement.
{"formula": "Ag7AsS6", "space_group": "P2_13", "property": "relaxed structure and ground state", "method": {"name": "r²SCAN", "program": "dft", "in_general": "The crystal is relaxed with density functional theory in a plane-wave PAW code, using r²SCAN, a meta-GGA functional, with spin. DFT starts from a learned potential's guess (PET-MAD or PET-OMat) where that lies near the starting structure, and from the starting structure too where the guess goes far. A few collinear magnetic orders are tried wherever a moment survives, and the relaxation keeps the starting symmetry unless such an order lowers it. All this is at 0 K, for perfectly ordered crystals, without zero-point energy, spin–orbit coupling, a Hubbard U or long-range dispersion forces."}, "structure": {"cell": {"a": 10.51}, "sites": [["Ag", "4a", 0.349, 0.349, 0.349], ["Ag", "12b", 0.0126, 0.2792, 0.0097], ["Ag", "12b", 0.0742, 0.8998, 0.7353], ["As", "4a", 0.7482, 0.7482, 0.7482], ["S", "4a", 0.217, 0.217, 0.217], ["S", "4a", 0.4819, 0.4819, 0.4819], ["S", "4a", 0.8691, 0.8691, 0.8691], ["S", "12b", 0.1294, 0.1219, 0.8631]], "relaxed_in": "r²SCAN", "starting_structure": "a measured one from the Crystallography Open Database", "before_relaxation": {"space_group": "P2_13", "cell": {"a": 10.475}, "sites": [["Ag", "4a", 0.354, 0.354, 0.354], ["Ag", "12b", 0.009, 0.2733, 0.0185], ["Ag", "12b", 0.0746, 0.9034, 0.7349], ["As", "4a", 0.7527, 0.7527, 0.7527], ["S", "4a", 0.2202, 0.2202, 0.2202], ["S", "4a", 0.4868, 0.4868, 0.4868], ["S", "4a", 0.8736, 0.8736, 0.8736], ["S", "12b", 0.1234, 0.1279, 0.8575]]}}, "values": {"volume_Å3_per_atom": 20.73, "density_g_per_cm3": 5.85, "formation_energy_eV_per_atom": -0.151, "cohesive_energy_eV_per_atom": 3.06, "band_gap_eV": 0.83, "least_direct_gap_eV": 0.83, "magnetic_order": "none"}, "measured": ["Measured at an unlisted temperature: a = 10.475 Å (Pertlik, Journal of Solid State Chemistry, 1994; COD 9012202). The relaxed volume is 1.0% larger. In the measured cell, the relaxed fractional coordinates put every atom within 0.12 Å of its measured place."], "notes_on_the_results": {"notes": ["Relaxed Ag₇AsS₆: space group P2_13, 56 atoms in the primitive cell, 20.73 Å³ per atom, 5.85 g/cm³", "Neighbours: Ag1 has 2 S at 2.40 and 2.42 Å (180° apart) and 3 Ag at 2.99 Å. Ag2 has 4 S (3 at 2.52 to 2.57 and 1 at 3.13 Å) and 2 Ag at 2.96 and 3.01 Å [AgS₄, with angles of 87 to 134°]. Ag3 has 4 S at 2.52 to 2.77 Å and 3 Ag (1 at 2.96, 1 at 2.99 and 1 at 3.01 Å) [AgS₄, with angles of 91 to 135°]. As has 4 S (3 at 2.19 and 1 at 2.20 Å) [AsS₄ tetrahedron]. S1 has 7 Ag (1 at 2.40, 3 at 2.52 and 3 at 3.13 Å). S2 has 7 Ag (1 at 2.42, 3 at 2.53 and 3 at 2.77 Å). S3 and S4 have 1 As at 2.19 to 2.20 Å and 3 Ag at 2.52 to 2.75 Å.", "Formation energy: −0.151 eV per atom, from fcc Ag (space group Fm-3m), black As (space group Cmce, not its usual form) and orthorhombic S₈ (space group Fddd).", "Magnetism: no moments survive from a start with parallel spins.", "Band gap (r²SCAN): 0.83 eV, direct, at Γ."]}, "run_times": {"this_calculation": ["The learned potential PET-MAD, first guess at the structure, which DFT may not use (56 atoms): 13 s on 4 vCPUs (AMD EPYC).", "r²SCAN single point, 2 runs (56 atoms): 36 s (32 k-points) and 2.1 min (3×3×3 k-mesh, spin-polarised) on 16 vCPUs.", "r²SCAN relaxation (56 atoms, 3×3×3 k-mesh, 4 steps): 74 s on 16 vCPUs (Intel Xeon).", "r²SCAN single point with band energies, 2 runs (56 atoms, 3×3×3 k-mesh): 47 s (bands at 14 k-points) and 77 s (bands at 31 k-points) on 16 vCPUs (AMD EPYC).", "Together these used 97 vCPU-minutes."]}}